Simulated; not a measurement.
{"formula": "IrPtP", "space_group": "P2_1/c", "property": "Bader charges", "method": {"name": "r²SCAN, with Bader's analysis of the density", "program": "our DFT code", "known_error": "In our tests on over 100 crystals, our DFT code's and VASP's mean charges of an element differed by 0.01 e in the median, and by about 0.3 e at most, in perchlorates, where our DFT code's match a calculation with all the electrons."}, "notes": ["A Bader charge is not an oxidation state: in a salt it's usually smaller, and in an alloy it also counts how the atoms share the space.", "Our own script averages the atoms' charges, and gives any maximum of the density on a bond between two like atoms of a non-metal or metalloid to those atoms.", "Electrons between the atoms, as in an electride, count as an atom's unless the density has a maximum there.", "The values leave out spin–orbit coupling."], "structure": {"cell": {"a": 5.989, "b": 5.684, "c": 5.419, "beta": 94.38}, "sites": [["Ir", "4e", 0.2249, 0.1564, 0.1979], ["Pt", "4e", 0.3656, 0.6912, 0.0223], ["P", "4e", 0.1392, 0.5305, 0.3138]], "relaxed_in": "r²SCAN", "starting_structure": "a calculated one from the Alexandria database"}, "values": {"mean_charges_e": {"Ir": -0.11, "Pt": -0.27, "P": 0.38}, "mean_basin_volumes_Å3": {"Ir": 16.8, "Pt": 17.3, "P": 11.9}}, "ground_state": {"method": "r²SCAN", "program": "our DFT code", "energy_above_hull_meV_per_atom": 55, "magnetic_order": "none"}, "run_times": {"this_property": ["Our DFT code, r²SCAN single point with Bader charges (12 atoms, 490 k-points): 20 s on 16 vCPUs (AMD EPYC)."]}}